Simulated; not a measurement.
{"series": "Mo on C's site in diamond, at each charge, as a scatterer of heat", "what_changes": "the charge", "about": "These values are gathered from the members' own records, and the series may have further members that aren't given here. A pair of members is compared in the methods that have both. The methods disagree on it if two put it in opposite orders, each by more than any stated margin, and it's otherwise too close to tell if one is within that margin. Signs are counted likewise. A percentage is null where the mean size is within the margin. Agreement between methods doesn't show that they're right.", "quantities": [{"quantity": "the thermal resistivity that 1e20 defects per cm³ add at 300 K, in m K/kW", "methods_and_checks": ["Each value is from VASP's force constants in that method, our T-matrix for one defect, and phono3py's Boltzmann equation, with our own sum over the three lowest branches. HSE06 and PBEsol take part of their force constants from r²SCAN, so the three aren't independent. Scattering by free carriers is left out, and for dopants that give them the measured added resistivity is typically four times r²SCAN's. For other impurities r²SCAN's is typically off by a factor of 1.6, either way. Both missed our pass mark of 1.5. Defects nearly always lower the conductivity, so the tally of signs says little here."], "members": [{"member": "a charge of +2", "note": "In r²SCAN the guest has moved 0.6 Å off the site of the C that it replaces, so it isn't a plain substitution.", "r²SCAN": 2.2, "HSE06": 1.96, "PBEsol": 2.18}, {"member": "a charge of +1", "note": "It's rough in every method, for a reason that its own record gives.", "r²SCAN": 2.48, "HSE06": 2.48, "PBEsol": 2.67}, {"member": "a charge of 0", "r²SCAN": 1.75, "HSE06": 1.62, "PBEsol": 1.75}, {"member": "a charge of −1", "note": "It's rough in r²SCAN and HSE06, for a reason that its own record gives.", "r²SCAN": 1.8, "HSE06": 1.64}], "agreement": {"all methods": {"on_each_member's_sign": {"agree": 4, "disagree": 0}, "on_each_pair's_order": {"agree": 6, "disagree": 0}}, "HSE06 against r²SCAN": {"on_each_member's_sign": {"agree": 4, "disagree": 0}, "on_each_pair's_order": {"agree": 6, "disagree": 0}, "mean_difference": -0.133, "mean_absolute_difference_as_percent_of_the_mean_size": 6.4, "mean_absolute_difference_in_changes_between_members_as_percent_of_their_mean_size": 29.0}, "PBEsol against r²SCAN": {"on_each_member's_sign": {"agree": 3, "disagree": 0}, "on_each_pair's_order": {"agree": 3, "disagree": 0}, "mean_difference": 0.0567, "mean_absolute_difference_as_percent_of_the_mean_size": 3.3, "mean_absolute_difference_in_changes_between_members_as_percent_of_their_mean_size": 28.8}}}, {"quantity": "the fall in the conductivity, as a mean over directions, at 300 K with 1e20 defects per cm³, in per cent", "methods_and_checks": ["Each value is from VASP's force constants in that method, our T-matrix for one defect, and phono3py's Boltzmann equation, with our own sum over the three lowest branches. HSE06 and PBEsol take part of their force constants from r²SCAN, so the three aren't independent. Scattering by free carriers is left out, and for dopants that give them the measured added resistivity is typically four times r²SCAN's. For other impurities r²SCAN's is typically off by a factor of 1.6, either way. Both missed our pass mark of 1.5. Defects nearly always lower the conductivity, so the tally of signs says little here."], "members": [{"member": "a charge of +2", "note": "In r²SCAN the guest has moved 0.6 Å off the site of the C that it replaces, so it isn't a plain substitution.", "r²SCAN": 83.2, "HSE06": 83.2, "PBEsol": 82.9}, {"member": "a charge of +1", "note": "It's rough in every method, for a reason that its own record gives.", "r²SCAN": 84.8, "HSE06": 86.2, "PBEsol": 85.6}, {"member": "a charge of 0", "r²SCAN": 79.7, "HSE06": 80.3, "PBEsol": 79.5}, {"member": "a charge of −1", "note": "It's rough in r²SCAN and HSE06, for a reason that its own record gives.", "r²SCAN": 80.2, "HSE06": 80.5}], "agreement": {"margin": 1.0, "all methods": {"on_each_member's_sign": {"agree": 4, "disagree": 0}, "on_each_pair's_order": {"agree": 5, "disagree": 0, "too_close_to_tell": 1}}, "HSE06 against r²SCAN": {"on_each_member's_sign": {"agree": 4, "disagree": 0}, "on_each_pair's_order": {"agree": 5, "disagree": 0, "too_close_to_tell": 1}, "mean_difference": 0.575, "mean_absolute_difference_as_percent_of_the_mean_size": 0.7, "mean_absolute_difference_in_changes_between_members_as_percent_of_their_mean_size": 24.6}, "PBEsol against r²SCAN": {"on_each_member's_sign": {"agree": 3, "disagree": 0}, "on_each_pair's_order": {"agree": 3, "disagree": 0}, "mean_difference": 0.1, "mean_absolute_difference_as_percent_of_the_mean_size": 0.5, "mean_absolute_difference_in_changes_between_members_as_percent_of_their_mean_size": 21.6}}}, {"quantity": "the guest's mean stiffness against being moved alone, as a change in per cent from that of the atom that it replaces", "methods_and_checks": ["Each value is from VASP's force constants in that method, our T-matrix for one defect, and phono3py's Boltzmann equation, with our own sum over the three lowest branches. HSE06 and PBEsol take part of their force constants from r²SCAN, so the three aren't independent. Scattering by free carriers is left out, and for dopants that give them the measured added resistivity is typically four times r²SCAN's. For other impurities r²SCAN's is typically off by a factor of 1.6, either way. Both missed our pass mark of 1.5."], "members": [{"member": "a charge of +2", "note": "In r²SCAN the guest has moved 0.6 Å off the site of the C that it replaces, so it isn't a plain substitution.", "r²SCAN": 23.0, "HSE06": 20.0, "PBEsol": 22.0}, {"member": "a charge of +1", "note": "It's rough in every method, for a reason that its own record gives.", "r²SCAN": -11.0, "HSE06": -17.0, "PBEsol": -12.0}, {"member": "a charge of 0", "r²SCAN": -9.0, "HSE06": -15.0, "PBEsol": -12.0}, {"member": "a charge of −1", "note": "It's rough in r²SCAN and HSE06, for a reason that its own record gives.", "r²SCAN": -7.0, "HSE06": -13.0}], "agreement": {"margin": 2.0, "all methods": {"on_each_member's_sign": {"agree": 4, "disagree": 0}, "on_each_pair's_order": {"agree": 4, "disagree": 0, "too_close_to_tell": 2}}, "HSE06 against r²SCAN": {"on_each_member's_sign": {"agree": 4, "disagree": 0}, "on_each_pair's_order": {"agree": 4, "disagree": 0, "too_close_to_tell": 2}, "mean_difference": -5.25, "mean_absolute_difference_as_percent_of_the_mean_size": 42.0, "mean_absolute_difference_in_changes_between_members_as_percent_of_their_mean_size": 8.7}, "PBEsol against r²SCAN": {"on_each_member's_sign": {"agree": 3, "disagree": 0}, "on_each_pair's_order": {"agree": 2, "disagree": 0, "too_close_to_tell": 1}, "mean_difference": -1.67, "mean_absolute_difference_as_percent_of_the_mean_size": 11.6, "mean_absolute_difference_in_changes_between_members_as_percent_of_their_mean_size": 5.9}}}]}